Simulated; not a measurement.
{"formula": "ScZrRuCu", "space_group": "F-43m", "property": "orbital make-up of the electronic states", "method": {"name": "r²SCAN, with Löwdin's projections of the states", "program": "our DFT code", "known_error": "In our tests on 61 crystals, our DFT code and VASP agreed within 0.05 eV on a centre and 1 point on a share nine times in ten, but another choice of orbitals often changes a share by 10 to 60% of itself, and typically moves a centre by 0.1 eV, or by 0.3 for an early metal's d and 0.7 for a metal's p."}, "notes": ["Our DFT code projects the states on free atoms' orbitals, made orthogonal by Löwdin's method, and our own script averages over energy, so counts and shares are approximate.", "A shell's centre is the mean energy of the middle 80% of its filled states, over all its element's atoms, and its marks are the means around their 10% and 90% points. Its count includes its share of the bonds, so a formally empty shell has one too.", "Energies are from the Fermi level, and states are counted down to −12 eV, or −17 for Sc 3d and Zr 4d. A shell may have gaps between its marks, so its centre is a mean and needn't be a level. Weight in a distant band can pull a mark far out, and the centre too.", "Densities of states are of both spins, and are converged to about 5%, except beside narrow peaks and in dips. Those at the Fermi level are averaged over about 0.1 eV, so beside a steep edge they take in its tail.", "The rest of the states lies in shells that aren't named, such as most elements' outer s, or in no orbital, as between the atoms. Most metals' empty p shells aren't projected on, so their neighbours' counts and shares take in part of that weight.", "The d shell of Sc is wide enough to take in part of the neighbours' states, so its weight in the filled states and at the Fermi level can be too high."], "values": {"filled_shells": {"Sc 3d": {"electrons_per_atom": 1.8, "centre_eV": -2.24, "lower_mark_eV": -4.2, "upper_mark_eV": -0.4}, "Zr 4d": {"electrons_per_atom": 3.1, "centre_eV": -2.43, "lower_mark_eV": -4.3, "upper_mark_eV": -0.4}, "Ru 4d": {"electrons_per_atom": 7.5, "centre_eV": -2.4, "lower_mark_eV": -3.8, "upper_mark_eV": -1.5}, "Cu 3d": {"electrons_per_atom": 9.7, "centre_eV": -3.47, "lower_mark_eV": -4.0, "upper_mark_eV": -2.3}}, "states_at_the_fermi_level_per_eV_per_atom": 0.6, "mean_states_per_eV_per_atom_in_ranges_from_the_fermi_level": {"−1.5 to 0 eV": 0.55, "−0.3 to 0 eV": 0.65, "0 to 0.3 eV": 0.57, "0 to 1.5 eV": 0.76}, "shares_at_the_fermi_level_percent": {"Zr 4d": 39, "Sc 3d": 22, "Ru 4d": 11, "Cu 3d": 6, "the rest": 22}, "states_at_the_fermi_level_per_eV_per_atom_of_its_element": {"Sc 3d": 0.54, "Zr 4d": 0.93, "Ru 4d": 0.25, "Cu 3d": 0.15}}, "structure": {"cell": {"a": 6.479}, "sites": [["Sc", "4a", 0, 0, 0], ["Zr", "4b", 0.5, 0.5, 0.5], ["Ru", "4c", 0.25, 0.25, 0.25], ["Cu", "4d", 0.75, 0.75, 0.75]], "relaxed_in": "r²SCAN", "starting_structure": "a calculated one from the Alexandria database"}, "ground_state": {"method": "r²SCAN", "program": "our DFT code", "energy_above_hull_meV_per_atom": 56, "magnetic_order": "none"}, "notes_on_the_results": {"notes": ["Within 1.5 eV of the Fermi level the density of states, per eV and atom and averaged over about 0.1 eV, is highest (1.42) at +1.40 eV. Within 1.5 eV of the Fermi level it is lowest (0.25) at −0.85 eV."]}, "run_times": {"this_property": ["Our DFT code, r²SCAN single point with density of states (4 atoms, 10×10×10 k-mesh, 18×18×18 k-mesh for the density of states): 21 s on 4 vCPUs (Intel Xeon)."]}}